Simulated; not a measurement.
{"formula": "La2Au4InGa3", "space_group": "P-4m2", "property": "plasma frequency and Fermi velocity", "method": {"name": "r²SCAN", "program": "The DFT code and BoltzTraP2 26.3.1", "known_error": "In our tests on 28 metals, its plasma frequencies missed the measured ones by 13% in the median and were mostly too high, most of all in the magnets Fe and FeSn, at 1.7 and 2.6 times the measured."}, "notes": ["BoltzTraP2 interpolated the bands from 616 irreducible k-points. The sums over the Fermi surface are at 300 K, without spin–orbit coupling. The plasma frequency is Drude's, unscreened. All electrons are taken to have one mean free path λ, which isn't calculated. Correlations that make electrons heavier are left out."], "structure": {"cell": {"a": 4.475, "c": 10.811}, "sites": [["La", "2g", 0, 0.5, 0.2401], ["Au", "1a", 0, 0, 0], ["Au", "1b", 0.5, 0.5, 0], ["Au", "2g", 0, 0.5, 0.6427], ["In", "1c", 0.5, 0.5, 0.5], ["Ga", "1d", 0, 0, 0.5], ["Ga", "2g", 0, 0.5, 0.8749]], "relaxed_in": "r²SCAN", "starting_structure": "a calculated one from the Alexandria database"}, "values": {"plasma_frequency_eV": 4.97, "rms_fermi_velocity_1e5_m_per_s": 6.19, "resistivity_times_mean_free_path_1e-16_ohm_m2": 13.4, "lowest_plasma_frequency_eV": 4.43, "highest_plasma_frequency_eV": 5.22, "resistivity_times_mean_free_path_along_best_axis_1e-16_ohm_m2": 11.9, "resistivity_times_mean_free_path_along_worst_axis_1e-16_ohm_m2": 18.1}, "ground_state": {"method": "r²SCAN", "program": "dft", "energy_above_hull_meV_per_atom": 6, "magnetic_order": "none"}, "notes_on_the_results": {"notes": ["The plasma frequency is 5.22 eV in the ab plane and 4.43 along c, with a root mean square of 4.97. On their own k-mesh, these sums have 0.53 states per eV and atom at the Fermi level.", "The resistivity times λ is 11.9 × 10⁻¹⁶ Ω m² in the ab plane and 18.1 along c, with a harmonic mean of 13.4."]}, "run_times": {"this_property": ["r²SCAN single point with band energies (10 atoms, 196 k-points, bands at 50 k-points): 40 s on 4 vCPUs (AMD EPYC).", "r²SCAN single point with band energies, 6 runs (10 atoms, 196 k-points): from 16 s (bands at 105 k-points) to 38 s (bands at 616 k-points) on 16 vCPUs (AMD EPYC), summing to 3.0 min.", "BoltzTraP2, band interpolation and Boltzmann transport, 4 runs (10 atoms, 6 bands): from 7 s (50 irreducible k-points) to 11 s (616 irreducible k-points) on 4 vCPUs (AMD EPYC), summing to 36 s.", "Together these used 53 vCPU-minutes."]}}